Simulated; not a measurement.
{"formula": "FrPtSb", "space_group": "P2_1/c", "property": "Mössbauer parameters", "of": {"nucleus": "121Sb"}, "method": {"name": "r²SCAN+rVV10", "program": "dft", "known_error": "In our tests its isomer shifts missed 16 measured ones by 0.5 mm/s on average, and its quadrupole couplings missed 83 measured ones of various elements, three of them Sb's, by 10% in the median."}, "notes": ["The parameters are for atoms at rest. Velocities are for the γ ray of 37.13 keV. The coupling is eQVzz, for the ground level's tabulated quadrupole moment Q of −543 mb (Stone, IAEA, INDC(NDS)-0833, 2021).", "The isomer shift is against InSb, from the density at the nucleus by a straight line that is fitted to the measured shifts of 16 sites. In our tests that line put InSb itself at +0.47 mm/s, and not at zero. How well it ranks similar crystals hasn't been tested.", "Spin–orbit coupling is left out, which can move the gradients at and beside Pt and Sb. In our tests it moved some heavy elements' by next to nothing, and Bi's in Bi₂Se₃ by over half.", "The remaining notes are on the crystal's structure and ground state.", "Nearly all the compounds of Fr from which the hull is built are copies of like elements' compounds, so a missing competing phase is likelier than usual."], "structure": {"cell": {"a": 7.669, "b": 7.491, "c": 8.121, "beta": 116.12}, "sites": [["Fr", "4e", 0.1675, 0.1385, 0.3985], ["Pt", "4e", 0.4399, 0.6159, 0.3389], ["Sb", "4e", 0.3158, 0.6442, 0.5865]], "relaxed_in": "r²SCAN+rVV10", "starting_structure": "a guess, made by putting other elements into another crystal's structure, with its cell estimated from like compounds, by learned potentials and a fit to DFT's volumes"}, "values": {"sites": {"Sb": {"isomer_shift_mm_per_s": 0.47, "quadrupole_coupling_mm_per_s": 6.57, "Vzz_1e21_V_per_m2": -15.0, "asymmetry": 0.4, "Vzz_axis": "at 25° to its shortest bond (to Pt)"}}}, "ground_state": {"method": "r²SCAN+rVV10", "program": "dft", "energy_above_hull_meV_per_atom": 0, "magnetic_order": "none"}, "notes_on_the_results": {"notes": ["By Löwdin's projections, Sb's valence shell holds 1.72 s and 3.71 p electrons, of which the p orbital along the axis of Vzz holds 1.36 electrons, and the two across it 1.18 each on average. These counts move charge from anions to cations, so they compare only between sites with like neighbours, and to about 0.03 electron. In our tests an imbalance of under 0.2 electron followed the gradient poorly. In a few test crystals an s electron was worth about −19 mm/s of shift, and a p electron +1."]}, "run_times": {"this_property": ["r²SCAN+rVV10 single point with electric field gradients, 2 runs (12 atoms): 46 s (252 k-points) and 78 s (490 k-points) on 16 vCPUs (Intel Xeon).", "r²SCAN+rVV10 single point (12 atoms, 252 k-points): 60 s on 16 vCPUs (Intel Xeon).", "Together these used 49 vCPU-minutes."]}}